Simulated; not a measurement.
{"formula": "K2Sn(NH2)6", "space_group": "R-3", "property": "Seebeck coefficient against doping and temperature", "of": {"carriers": "electrons"}, "method": {"name": "Boltzmann equation at a constant relaxation time, on HSE06's bands with spin–orbit coupling, as our own script fitted them to its levels and r²SCAN's", "program": "The DFT code and BoltzTraP2 26.3.1", "known_error": "In our only tests with gaps over 1 eV in r²SCAN, on three oxides and TiCoSb, whose gaps reach 2.2 eV, it fell short of all 14 measured coefficients, typically by a third."}, "notes": ["BoltzTraP2 interpolated the bands from 65 k-points that symmetry leaves distinct, and misses further points near the edges by about 1 meV.", "Each mass is that of one parabolic band with as many electrons and the same conductivity or Seebeck coefficient.", "The values without an axis are for grains of all orientations side by side.", "While one sign of carrier conducts, the coefficient depends on how the relaxation time changes with energy, and not on its length. The second set of values has scattering in proportion to the density of states, which in doped crystals missed measurements by more, nearly always falling short, and sometimes had the wrong sign.", "The highest power factor is sought among the dopings of 10¹⁷ to 10²¹ per cm³ that give the coefficient the carriers' own sign, and leave the Fermi level within 0.5 eV of the gap.", "Doping only moves the Fermi level in the static crystal's bands, which is crude at 10²¹ per cm³. Phonon drag and polarons are left out, and whether the crystal can be so doped or so heated isn't calculated.", "The remaining notes are on the crystal's structure and ground state.", "The gap in r²SCAN is typically 20 to 30% too narrow, by our tests."], "caution": "Some of these results are doubtful; see the notes after them.", "values": {"net_doping_per_cm3": [1e+18, 1e+19, 1e+20, 1e+21], "seebeck_coefficient_microvolt_per_K": {"300 K": [-392, -202, -63, null], "600 K": [-482, -287, -116, null], "900 K": [-536, -339, -157, null]}, "seebeck_coefficient_with_scattering_by_density_of_states_microvolt_per_K": {"300 K": [-343, -160, -40, null], "600 K": [-434, -240, -81, null], "900 K": [-486, -290, -114, null]}, "seebeck_coefficient_by_axis_microvolt_per_K": {"a": {"300 K": [-392, -203, -63, null], "600 K": [-483, -288, -116, null], "900 K": [-536, -340, -157, null]}, "c": {"300 K": [-391, -202, -62, null], "600 K": [-481, -286, -115, null], "900 K": [-534, -338, -156, null]}}, "conductivity_over_relaxation_time_1e18_per_ohm_m_s": {"300 K": [0.061, 0.61, 5.8, null], "600 K": [0.059, 0.59, 5.7, null], "900 K": [0.058, 0.58, 5.6, null]}, "conductivity_over_relaxation_time_by_axis_1e18_per_ohm_m_s": {"a": {"300 K": [0.06, 0.6, 5.8, null], "600 K": [0.059, 0.58, 5.7, null], "900 K": [0.057, 0.57, 5.6, null]}, "c": {"300 K": [0.063, 0.62, 5.9, null], "600 K": [0.061, 0.61, 5.8, null], "900 K": [0.059, 0.59, 5.7, null]}}, "fermi_level_above_the_conduction_band_bottom_eV": {"300 K": [-0.05, 0.02, 0.17, null], "600 K": [-0.16, -0.03, 0.15, null], "900 K": [-0.29, -0.1, 0.13, null]}, "conductivity_mass_in_electron_masses": {"300 K": [0.46, 0.46, 0.48, null], "600 K": [0.47, 0.48, 0.49, null], "900 K": [0.49, 0.49, 0.5, null]}, "seebeck_mass_in_electron_masses": {"300 K": [0.45, 0.45, 0.46, null], "600 K": [0.46, 0.46, 0.46, null], "900 K": [0.46, 0.46, 0.47, null]}, "highest_power_factor_over_relaxation_time_1e10_W_per_m_K2_s": {"300 K": 2.8, "600 K": 7.8, "900 K": 14}, "doping_at_that_power_factor_per_cm3": {"300 K": 3e+19, "600 K": 8e+19, "900 K": 1e+20}, "seebeck_coefficient_at_that_power_factor_microvolt_per_K": {"300 K": -129, "600 K": -133, "900 K": -136}, "gap_of_these_bands_eV": 3.84}, "structure": {"cell": {"a": 6.317, "c": 20.026}, "sites": [["K", "6c", 0, 0, 0.178], ["Sn", "3a", 0, 0, 0], ["N", "18f", 0.003, 0.2795, 0.0657], ["H", "18f", 0.0421, 0.7636, 0.2957], ["H", "18f", 0.0692, 0.5534, 0.2584]], "relaxed_in": "r²SCAN", "starting_structure": "a calculated one from the Materials Project"}, "ground_state": {"method": "r²SCAN", "program": "dft", "energy_above_hull_meV_per_atom": 0, "magnetic_order": "none"}, "notes_on_the_results": {"notes": ["The bands are r²SCAN's, corrected by a fit to HSE06's own levels at 45 k-points. Near the edges the fit misses a point that is left out of it by about 1 meV, on average.", "The bands have a gap of 3.84 eV, against a gap of 2.96 eV in r²SCAN with spin–orbit coupling.", "Within 0.3 eV of their bottom, the conduction bands have minima at Γ (one valley).", "A null Seebeck coefficient at one doping is where the Fermi level would lie over 0.5 eV beyond the gap, which wasn't calculated."]}, "run_times": {"this_property": ["r²SCAN+SOC single point with band energies, 4 runs (21 atoms, 50 k-points): from 6 s (bands at 5 k-points) to 16 s (bands at 39 k-points) on 16 vCPUs, summing to 42 s.", "Gaussian-process model of a hybrid's correction to the bands, 3 runs: 1 to 2 s each on 4 vCPUs (AMD EPYC), summing to 4 s.", "HSE06+SOC single point with band energies, 2 runs (21 atoms, 25 k-points, light settings): 80 s (bands at 18 k-points) and 1.7 min (bands at 22 k-points) on 16 vCPUs (AMD EPYC).", "BoltzTraP2, band interpolation and Boltzmann transport (21 atoms, 6 bands, 65 irreducible k-points): 5 s on 4 vCPUs (AMD EPYC).", "BoltzTraP2, band interpolation and search for valleys (21 atoms, 6 bands, 65 irreducible k-points): 3 s on 4 vCPUs (AMD EPYC).", "Together these used 61 vCPU-minutes."]}}